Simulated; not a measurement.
{"formula": "CaPt2GaSn", "space_group": "P4/nmm", "property": "orbital make-up of the electronic states", "method": {"name": "r²SCAN, with Löwdin's projections of the states", "program": "our DFT code", "known_error": "In our tests on 61 crystals, our DFT code and VASP agreed within 0.05 eV on a centre and 1 point on a share nine times in ten, but another choice of orbitals often changes a share by 10 to 60% of itself, and typically moves a centre by 0.1 eV, or by 0.3 for an early metal's d and 0.7 for a metal's p."}, "notes": ["Our DFT code projects the states on free atoms' orbitals, made orthogonal by Löwdin's method, and our own script averages over energy, so counts and shares are approximate.", "A shell's centre is the mean energy of the middle 80% of its filled states, over all its element's atoms, and its marks are the means around their 10% and 90% points. Its count includes its share of the bonds, so a formally empty shell has one too.", "Energies are from the Fermi level, and states are counted down to −12 eV, or −17 for Ga 4s, Ga 4p, Sn 5s and Sn 5p. A shell may have gaps between its marks, so its centre is a mean and needn't be a level. Weight in a distant band can pull a mark far out, and the centre too.", "Densities of states are of both spins, and are converged to about 5%, except beside narrow peaks and in dips. Those at the Fermi level are averaged over about 0.1 eV, so beside a steep edge they take in its tail.", "The rest of the states lies in shells that aren't named, such as most elements' outer s, or in no orbital, as between the atoms. Most metals' empty p shells aren't projected on, so their neighbours' counts and shares take in part of that weight.", "The empty d shell of Ca is projected on for the shares, and not for the counts.", "The d shell of Ca is wide enough to take in part of the neighbours' states, so its weight at the Fermi level can be too high.", "These states are calculated without spin–orbit coupling, which would split Pt 5d and Sn 5p."], "values": {"filled_shells": {"Pt 5d": {"electrons_per_atom": 9.1, "centre_eV": -3.62, "lower_mark_eV": -5.3, "upper_mark_eV": -2.1}, "Ga 4s": {"electrons_per_atom": 1.2, "centre_eV": -6.72, "lower_mark_eV": -9.4, "upper_mark_eV": -1.6}, "Ga 4p": {"electrons_per_atom": 2.3, "centre_eV": -3.46, "lower_mark_eV": -7.5, "upper_mark_eV": -0.3}, "Sn 5s": {"electrons_per_atom": 1.5, "centre_eV": -8.07, "lower_mark_eV": -9.8, "upper_mark_eV": -2.0}, "Sn 5p": {"electrons_per_atom": 3.0, "centre_eV": -3.61, "lower_mark_eV": -5.8, "upper_mark_eV": -0.6}}, "states_at_the_fermi_level_per_eV_per_atom": 0.56, "mean_states_per_eV_per_atom_in_ranges_from_the_fermi_level": {"−1.5 to 0 eV": 0.41, "−0.3 to 0 eV": 0.55, "0 to 0.3 eV": 0.5, "0 to 1.5 eV": 0.41}, "shares_at_the_fermi_level_percent": {"Pt 5d": 33, "Ga 4p": 20, "Sn 5p": 19, "Ca 3d": 15, "Sn 5s": 2, "Ga 4s": 2, "the rest": 10}, "states_at_the_fermi_level_per_eV_per_atom_of_its_element": {"Ca 3d": 0.42, "Pt 5d": 0.46, "Ga 4s": 0.05, "Ga 4p": 0.57, "Sn 5s": 0.051, "Sn 5p": 0.53}}, "structure": {"origin_choice": 2, "cell": {"a": 4.313, "c": 11.004}, "sites": [["Ca", "2c", 0.25, 0.25, 0.2668], ["Pt", "2a", 0.75, 0.25, 0], ["Pt", "2c", 0.25, 0.25, 0.6213], ["Ga", "2b", 0.75, 0.25, 0.5], ["Sn", "2c", 0.25, 0.25, 0.8593]], "relaxed_in": "r²SCAN", "starting_structure": "a calculated one from the Open Quantum Materials Database"}, "ground_state": {"method": "r²SCAN", "program": "our DFT code", "energy_above_hull_meV_per_atom": 56, "magnetic_order": "none"}, "notes_on_the_results": {"notes": ["Within 1.5 eV of the Fermi level the density of states, per eV and atom and averaged over about 0.1 eV, is highest (0.57) at −0.10 eV. Within 1.5 eV of the Fermi level it is lowest (0.25) at the upper end of that range."]}, "run_times": {"this_property": ["Our DFT code, r²SCAN single point with density of states, 2 runs (10 atoms, 256 k-points, 1,350-point k-mesh for the density of states): 17 s each on 16 vCPUs (AMD EPYC).", "Of these, the runs added for the analysis of the shells (methods run: r²SCAN) used 4.5 vCPU-minutes.", "Of these, the runs added for the analysis of the Fermi level (methods run: r²SCAN) used 4.5 vCPU-minutes.", "A calculation may also rest on runs that weren't added for it."]}}